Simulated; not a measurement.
{"formula": "MoS2", "space_group": "R3m", "property": "shifts of the vibrations at Γ with pressure", "method": {"name": "harmonic modes at Γ, from force constants by displacements in r²SCAN+rVV10, in cells with 2% less and more volume, with the shape and atoms relaxed", "program": "The DFT code, with our own scripts for the modes and their slopes", "known_error": "In our tests on 14 insulators without moments, half of 62 measured slopes, all under 10 cm⁻¹ per GPa, were met within 0.4, and nine in ten within 1.1."}, "notes": ["A Grüneisen parameter is −d ln ν/d ln V, and a slope is that times the frequency over the bulk modulus, both at zero pressure and 0 K.", "Polar modes are taken at their transverse frequencies.", "In our tests, two codes' Grüneisen parameters differed by up to 0.15 for lines above 170 cm⁻¹, and mostly by up to 0.4 for those from 90 to 150, and none under 90 was compared."], "caution": "The crystal's structure or ground state is in some doubt; see the notes after the results.", "structure": {"cell": {"a": 3.175, "c": 18.585}, "sites": [["Mo", "3a", 0, 0, 0], ["S", "3a", 0, 0, 0.2497], ["S", "3a", 0, 0, 0.417]], "relaxed_in": "r²SCAN+rVV10", "starting_structure": "a measured one from the Crystallography Open Database"}, "values": {"highest_mode_slope_cm-1_per_GPa": 1.7, "highest_mode_gruneisen_parameter": 0.14, "least_gruneisen_parameter_of_modes_from_50_cm-1": 0.14, "modes": [{"frequency_cm-1": 288, "symmetry": "E", "allowed_in": "Raman and infrared", "gruneisen_parameter": 0.35, "slope_cm-1_per_GPa": 2.6, "kinetic_energy_and_motion": "S 100%"}, {"frequency_cm-1": 384, "symmetry": "E", "allowed_in": "Raman and infrared", "gruneisen_parameter": 0.19, "slope_cm-1_per_GPa": 1.9, "kinetic_energy_and_motion": "S 60%, Mo 40%"}, {"frequency_cm-1": 416, "symmetry": "A1", "allowed_in": "Raman and infrared", "gruneisen_parameter": 0.38, "slope_cm-1_per_GPa": 4.2, "kinetic_energy_and_motion": "S 100%"}, {"frequency_cm-1": 469, "symmetry": "A1", "allowed_in": "Raman and infrared", "gruneisen_parameter": 0.14, "slope_cm-1_per_GPa": 1.7, "kinetic_energy_and_motion": "S 60%, Mo 40%; stretches Mo–S"}], "bulk_modulus_GPa": 38, "percent_change_of_axes_for_1_percent_of_volume": {"a": 0.09, "c": 0.83}}, "measured": ["Measured: bulk modulus 49 GPa (3-layer polytype, powder, 300 K, synchrotron X-ray diffraction)."], "ground_state": {"method": "r²SCAN+rVV10", "program": "dft", "energy_above_hull_meV_per_atom": 0, "magnetic_order": "none"}, "notes_on_the_results": {"notes": ["A separate calculation of its harmonic spectrum, by frozen waves, found no imaginary mode at its own wavevectors.", "The remaining notes are on the crystal's structure and ground state.", "At its size, the gap in r²SCAN+rVV10 is typically 20 to 40% too narrow, by our tests, and can be under half the real one."]}, "run_times": {"this_property": ["r²SCAN+rVV10 relaxation in a fixed cell, 5 runs (3 atoms, 722 k-points): from 9 s (1 step) to 27 s (3 steps) on 4 vCPUs (AMD EPYC), summing to 84 s.", "r²SCAN+rVV10 finite-difference Γ-point phonons with their ground state, 3 runs (3 atoms, 338 k-points): 2.5 min each on 4 vCPUs (Intel Xeon), summing to 7.5 min.", "Together these used 36 vCPU-minutes."]}}